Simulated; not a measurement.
{"formula": "MgZrPd2Bi2", "space_group": "I-42d", "property": "orbital make-up of the electronic states", "method": {"name": "r²SCAN, with Löwdin's projections of the states", "program": "our DFT code", "known_error": "In our tests on 61 crystals, our DFT code and VASP agreed within 0.05 eV on a centre and 1 point on a share nine times in ten, but another choice of orbitals often changes a share by 10 to 60% of itself, and typically moves a centre by 0.1 eV, or by 0.3 for an early metal's d and 0.7 for a metal's p."}, "notes": ["Our DFT code projects the states on free atoms' orbitals, made orthogonal by Löwdin's method, and our own script averages over energy, so counts and shares are approximate.", "A shell's centre is the mean energy of the middle 80% of its filled states, over all its element's atoms, and its marks are the means around their 10% and 90% points. Its count includes its share of the bonds, so a formally empty shell has one too.", "Energies are from the Fermi level, and states are counted down to −12 eV, or −17 for Zr 4d, Bi 6s and Bi 6p. A shell may have gaps between its marks, so its centre is a mean and needn't be a level. Weight in a distant band can pull a mark far out, and the centre too.", "Densities of states are of both spins, and are converged to about 5%, except beside narrow peaks and in dips. Those at the Fermi level are averaged over about 0.1 eV, so beside a steep edge they take in its tail.", "The rest of the states lies in shells that aren't named, such as most elements' outer s, or in no orbital, as between the atoms. Most metals' empty p shells aren't projected on, so their neighbours' counts and shares take in part of that weight.", "These states are calculated without spin–orbit coupling, which would split Bi 6p."], "caution": "The crystal's structure or ground state is in some doubt; see the notes after the results.", "structure": {"cell": {"a": 6.465, "c": 12.996}, "sites": [["Mg", "4a", 0, 0, 0], ["Zr", "4b", 0, 0, 0.5], ["Pd", "8d", 0.2623, 0.25, 0.125], ["Bi", "8c", 0, 0, 0.2454]], "relaxed_in": "r²SCAN", "starting_structure": "a calculated one from the Open Quantum Materials Database"}, "values": {"filled_shells": {"Zr 4d": {"electrons_per_atom": 2.9, "centre_eV": -2.72, "lower_mark_eV": -6.0, "upper_mark_eV": -0.7}, "Pd 4d": {"electrons_per_atom": 9.3, "centre_eV": -4.09, "lower_mark_eV": -5.1, "upper_mark_eV": -2.7}, "Bi 6s": {"electrons_per_atom": 1.7, "centre_eV": -11.76, "lower_mark_eV": -12.2, "upper_mark_eV": -7.2}, "Bi 6p": {"electrons_per_atom": 3.9, "centre_eV": -3.43, "lower_mark_eV": -5.6, "upper_mark_eV": -1.2}}, "states_at_the_fermi_level_per_eV_per_atom": 0.01, "mean_states_per_eV_per_atom_in_ranges_from_the_fermi_level": {"−1.5 to 0 eV": 0.3, "−0.3 to 0 eV": 0.036, "0 to 0.3 eV": 0.048, "0 to 1.5 eV": 0.6}, "shares_at_the_fermi_level_percent": {"Zr 4d": 58, "Bi 6p": 10, "Bi 6s": 9, "Pd 4d": 6, "the rest": 18}, "states_at_the_fermi_level_per_eV_per_atom_of_its_element": {"Zr 4d": 0.035, "Pd 4d": 0.002, "Bi 6s": 0.003, "Bi 6p": 0.003}}, "ground_state": {"method": "r²SCAN", "program": "our DFT code", "energy_above_hull_meV_per_atom": 0, "magnetic_order": "none"}, "notes_on_the_results": {"notes": ["Within 1.5 eV of the Fermi level the density of states, per eV and atom and averaged over about 0.1 eV, is highest (1.46) at +1.30 eV. Within 1.5 eV of the Fermi level it is lowest (0.010) at −0.05 eV.", "The remaining notes are on the crystal's structure and ground state.", "The ground state's bands, in r²SCAN, touch or overlap only slightly, and that functional can close a real gap."]}, "run_times": {"this_property": ["Our DFT code, r²SCAN single point with density of states (12 atoms, 5×5×5 k-mesh, 12×12×12 k-mesh for the density of states): 44 s on 16 vCPUs (AMD EPYC)."]}}